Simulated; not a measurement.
{"formula": "ZrRhCu2", "space_group": "I4/mmm", "property": "plasma frequency and Fermi velocity", "method": {"name": "r²SCAN", "program": "The DFT code and BoltzTraP2 26.3.1", "known_error": "In our tests on 28 metals, its plasma frequencies missed the measured ones by 13% in the median and were mostly too high, most of all in the magnets Fe and FeSn, at 1.7 and 2.6 times the measured."}, "notes": ["BoltzTraP2 interpolated the bands from 330 irreducible k-points. The sums over the Fermi surface are at 300 K, without spin–orbit coupling. The plasma frequency is Drude's, unscreened. All electrons are taken to have one mean free path λ, which isn't calculated. Correlations that make electrons heavier are left out."], "structure": {"cell": {"a": 3.745, "c": 8.239}, "sites": [["Zr", "2a", 0, 0, 0], ["Rh", "2b", 0, 0, 0.5], ["Cu", "4d", 0, 0.5, 0.25]], "relaxed_in": "r²SCAN", "starting_structure": "a calculated one from the Alexandria database"}, "values": {"plasma_frequency_eV": 4.71, "rms_fermi_velocity_1e5_m_per_s": 6.02, "resistivity_times_mean_free_path_1e-16_ohm_m2": 15.2, "lowest_plasma_frequency_eV": 3.8, "highest_plasma_frequency_eV": 5.11, "resistivity_times_mean_free_path_along_best_axis_1e-16_ohm_m2": 13.1, "resistivity_times_mean_free_path_along_worst_axis_1e-16_ohm_m2": 22.2}, "ground_state": {"method": "r²SCAN", "program": "dft", "energy_above_hull_meV_per_atom": 2, "magnetic_order": "none"}, "notes_on_the_results": {"notes": ["The plasma frequency is 5.11 eV in the ab plane and 3.80 along c, with a root mean square of 4.71. On their own k-mesh, these sums have 0.34 states per eV and atom at the Fermi level.", "The resistivity times λ is 13.1 × 10⁻¹⁶ Ω m² in the ab plane and 22.2 along c, with a harmonic mean of 15.2."]}, "run_times": {"this_property": ["r²SCAN single point with band energies, 3 runs (4 atoms, 864 k-points): from 9 s (bands at 153 k-points) to 12 s (bands at 320 k-points) on 4 vCPUs (AMD EPYC), summing to 33 s.", "BoltzTraP2, band interpolation and Boltzmann transport, 2 runs (4 atoms, 3 bands): 5 s (330 irreducible k-points) and 6 s (153 irreducible k-points) on 4 vCPUs (AMD EPYC).", "Together these used 2.9 vCPU-minutes."]}}